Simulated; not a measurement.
{"formula": "RbScSe2", "space_group": "P6_3/mmc", "property": "effective masses", "method": {"name": "r²SCAN+rVV10 without spin–orbit coupling or phonons, as the bare bands' conductivity masses, averaged over each edge's carriers at 300 K", "program": "The DFT code and BoltzTraP2 26.3.1", "known_error": "In our tests against HSE06 with spin–orbit coupling, r²SCAN's mean masses were 8% off for the electrons of 12 semiconductors and 13% off for the holes of nine, which were mostly too light."}, "notes": ["A carrier's mass is the harmonic mean over directions.", "The distance to the next band is the least at one k-point, among the states within 0.1 eV of the edge.", "Spin–orbit coupling splits a degenerate valence top, and can make the holes' density-of-states mass lighter.", "Values are capped at 50 mₑ. A heavier mass is only rough, and the interpolation's noise can make it far too light.", "The remaining notes are on the crystal's structure and ground state.", "The gap in r²SCAN+rVV10 is typically 20 to 30% too narrow, by our tests."], "structure": {"cell": {"a": 3.993, "c": 15.685}, "sites": [["Rb", "2c", "1/3", "2/3", 0.25], ["Sc", "2a", 0, 0, 0], ["Se", "4f", "1/3", "2/3", 0.594]], "relaxed_in": "r²SCAN+rVV10", "starting_structure": "a calculated one from the Alexandria database"}, "values": {"electron_mass_mₑ": 0.72, "electron_masses_by_direction_mₑ": {"in the ab plane": 0.64, "along c": 0.94}, "electron_density_of_states_mass_mₑ": 1.8, "effective_density_of_conduction_states_at_300_K_per_cm3": 6e+19, "conduction_bottom_at": "M", "distance_to_the_next_conduction_band_eV": 0.14, "hole_mass_mₑ": 0.7, "hole_masses_by_direction_mₑ": {"in the ab plane": 0.47, "along c": "over 50"}, "hole_density_of_states_mass_mₑ": 2.5, "effective_density_of_valence_states_at_300_K_per_cm3": 1e+20, "valence_top_at": "Γ", "distance_to_the_next_valence_band_eV": 0.0}, "ground_state": {"method": "r²SCAN+rVV10", "program": "dft", "energy_above_hull_meV_per_atom": 0, "magnetic_order": "none"}, "notes_on_the_results": {"notes": ["Holes, whose edge lies at Γ: 0.47 mₑ in the ab plane and 170 along c, with a harmonic mean of 0.70. Their density-of-states mass, with all bands and valleys, is 2.51 mₑ. Two bands meet at the edge, to within 5 meV."]}, "run_times": {"this_property": ["r²SCAN+rVV10 single point with band energies (8 atoms, 72 k-points, bands at 32 k-points): 10 s on 4 vCPUs (Intel Xeon).", "r²SCAN+rVV10 single point with band energies, 5 runs (8 atoms, 72 k-points): from 4 s (bands at 138 k-points) to 12 s (bands at 320 k-points) on 16 vCPUs, summing to 33 s.", "BoltzTraP2, band interpolation and Boltzmann transport (8 atoms, 7 bands, 421 irreducible k-points): 36 s on 4 vCPUs (Intel Xeon).", "Together these used 12 vCPU-minutes."]}}